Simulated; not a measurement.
{"formula": "AgNiCrF6", "space_group": "P-31c", "property": "magnetic ordering temperature, exchange couplings and magnons", "method": {"name": "r²SCAN+U (U = 2.4 eV on Ni and 1 eV on Cr) fit to collinear orders' energies, with a classical Monte Carlo", "program": "The DFT code and UppASD 6.0.2", "known_error": "On oxides and fluorides with a U it was mostly too low, and came within a quarter of the measured ordering temperature for 7 of 9 in our first test but only 1 of 11 in a second, where it gave 0.1 to 2 times the measured one, and it was far too high for a ferromagnetic iodide."}, "notes": ["These values belong to the calculated collinear order, which may well not be the real one, and another order would have others.", "The couplings are from the energies of collinear orders, with the relaxed crystal held. 12 runs were made, in cells of up to 36 atoms. The k-meshes have 24 to 48 points.", "In a ferrimagnet the Curie–Weiss temperature describes only the susceptibility far above the transition, and says little about the transition itself.", "The Curie–Weiss temperature is much rougher than an ordering temperature, and can have the wrong sign where couplings compete.", "A coupling's neighbours are the number of such pairs that an atom of its first site has, on average.", "With a U the couplings and magnons may still be too strong. Classical spins order too low, which can hide that in the temperature.", "The remaining notes are on the crystal's structure and ground state.", "In our tests on five chlorides and bromides, the gap in r²SCAN with a U was up to 1.5 eV too narrow. We have tested no fluoride, whose gap may be several eV too narrow.", "r²SCAN+U can choose the wrong magnetic order, or give one to a crystal that really has none."], "caution": "The crystal's structure or ground state is in some doubt; see the notes after the results.", "structure": {"cell": {"a": 5.212, "c": 10.395}, "sites": [["Ag", "2b", 0, 0, 0], ["Ni", "2c", "1/3", "2/3", 0.25], ["Cr", "2d", "2/3", "1/3", 0.25], ["F", "12i", 0.0134, 0.3723, 0.6485]], "relaxed_in": "r²SCAN+U (U = 2.4 eV on Ni and 1 eV on Cr)", "starting_structure": "a calculated one from the Alexandria database"}, "values": {"curie_temperature_K": 1.5, "mean_field_temperature_K": 2.6, "curie_weiss_temperature_K": -2.1, "model_keeps_the_order": true, "magnon_bandwidth_meV": 0.58, "spin_wave_stiffness_meV_Å2": 3.9, "exchange_stiffness_pJ_per_m": 0.01, "mean_spins_with_what_they_induce_μB": {"Ni": 2.0, "Cr": 3.0}, "chief_couplings": [{"pair": "Ni–Cr", "distance_Å": 3.01, "neighbours": 3, "spins": "opposed", "J_meV": -0.21}, {"pair": "Ni–Cr", "distance_Å": 5.2, "neighbours": 2, "spins": "opposed", "J_meV": -0.03}, {"pair": "Ni–Cr", "distance_Å": 6.02, "neighbours": 3, "spins": "opposed", "J_meV": 0.01}, {"pair": "Ni–Ni", "distance_Å": 5.21, "neighbours": 6, "spins": "parallel", "J_meV": -0.01}, {"pair": "Ni–Ni", "distance_Å": 6.01, "neighbours": 6, "spins": "parallel", "J_meV": -0.01}, {"pair": "Cr–Cr", "distance_Å": 5.21, "neighbours": 6, "spins": "parallel", "J_meV": 0.02}, {"pair": "Cr–Cr", "distance_Å": 6.01, "neighbours": 6, "spins": "parallel", "J_meV": 0.01}]}, "ground_state": {"method": "r²SCAN+U", "program": "dft", "energy_above_hull_meV_per_atom": 27, "magnetic_order": "ferrimagnetic", "kind_of_order_is_decided_in_this_method": false}, "notes_on_the_results": {"notes": ["They are fitted to E = −Σ J e·e over pairs of unit vectors, so a positive J favours parallel spins. There are 7 couplings, out to 6.0 Å, which take in those of longer bonds. The fit misses the energies by 0.00 meV per spin, where those energies span 0.65 meV per spin.", "All of one atom's couplings add up to: Ni +0.49, Cr +0.82 meV. In such a sum each counts as positive where it favours this order. In the model, parallel spins lie 0.65 meV per spin above this order, with the structure held.", "In the model this order is stable against every small turn, so no spiral, canting or other order lies lower.", "The magnons are from linear spin-wave theory without anisotropy. Their stiffness is the geometric mean of three principal values that run from 2.4 to 4.9 meV Å².", "With the same couplings, quantum spins that all had one S would have mean-field and Curie–Weiss temperatures (S + 1)/S times as large as these classical ones. But the model's moments differ in size, and if the real spins do too, no such factor holds.", "The remaining notes are on the crystal's structure and ground state.", "The magnetic order is undecided, since the lowest states are too close to rank with confidence.", "The gap depends on the order: in r²SCAN+U and on the same k-points, another state, with opposed spins and no net moment, has a gap that is 0.16 eV wider."]}, "run_times": {"this_property": ["r²SCAN+U single point, 5 runs (18 atoms, 48 k-points, spin-polarised): 15 to 24 s each on 4 vCPUs (AMD EPYC), summing to 93 s.", "r²SCAN+U single point, 7 runs (36 atoms, 24 k-points, spin-polarised): 14 to 25 s each on 16 vCPUs (AMD EPYC), summing to 2.1 min.", "UppASD, classical Heisenberg Monte Carlo temperature scan with the model's ground state and spin waves (4 spins and 40 couplings per cell, supercells of some thousands of spins): 16 s on 16 vCPUs (Intel Xeon).", "Together these used 45 vCPU-minutes."]}}